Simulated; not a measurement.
{"formula": "RbKVCl6", "space_group": "C2", "property": "magnetic ordering temperature, exchange couplings and magnons", "method": {"name": "r²SCAN+U+rVV10 (U = 1 eV on V) fit to collinear orders' energies, with a classical Monte Carlo", "program": "The DFT code and UppASD 6.0.2", "known_error": "On oxides and fluorides with a U it was mostly too low, and came within a quarter of the measured ordering temperature for 7 of 9 in our first test but only 1 of 11 in a second, where it gave 0.1 to 2 times the measured one, and it was far too high for a ferromagnetic iodide."}, "notes": ["These values belong to the calculated collinear order, which may well not be the real one, and another order would have others.", "The couplings are from the energies of collinear orders, with the relaxed crystal held. 12 runs were made, in cells of up to 36 atoms. The k-meshes have 9 to 18 points.", "The model leaves out anisotropy, which can hold a collinear order against a small gain.", "The Curie–Weiss temperature is much rougher than an ordering temperature, and can have the wrong sign where couplings compete.", "A coupling's neighbours are the number of such pairs that an atom of its first site has, on average.", "With the same couplings, quantum spins S would have mean-field and Curie–Weiss temperatures (S + 1)/S times as large as these classical ones.", "With a U the couplings and magnons may still be too strong. Classical spins order too low, which can hide that in the temperature.", "The remaining notes are on the crystal's structure and ground state.", "The crystal's structure is within 0.1 Å of space group P312.", "In our tests on five chlorides and bromides, the gap in r²SCAN with a U was up to 1.5 eV too narrow.", "r²SCAN+U+rVV10 can choose the wrong magnetic order, or give one to a crystal that really has none.", "A U can give moments to a compound with one d electron that really has none, as it does the metal SrVO₃, and VO₂, whose ions really pair.", "With a U, an order of the d orbitals can distort a crystal far more than it really does."], "caution": "Some of these results are doubtful; see the notes after them.", "structure": {"cell": {"a": 7.312, "b": 12.626, "c": 6.155, "beta": 90.04}, "sites": [["Rb", "2a", 0, 0, 0], ["K", "2b", 0, 0.3328, 0.5], ["V", "2b", 0, 0.6662, 0.5], ["Cl", "4c", 0.1268, 0.537, 0.2794], ["Cl", "4c", 0.1297, 0.7941, 0.2799], ["Cl", "4c", 0.2393, 0.1669, 0.2805]], "relaxed_in": "r²SCAN+U+rVV10 (U = 1 eV on V)", "starting_structure": "a calculated one from the Alexandria database"}, "values": {"curie_temperature_K": null, "mean_field_temperature_K": null, "curie_weiss_temperature_K": 0.7, "model_keeps_the_order": false, "magnon_bandwidth_meV": null, "mean_spins_with_what_they_induce_μB": {"V": 1.0}, "chief_couplings": [{"pair": "V–V", "distance_Å": 6.16, "neighbours": 2, "J_meV": -0.03}, {"pair": "V–V", "distance_Å": 7.3, "neighbours": 4, "J_meV": 0.07}, {"pair": "V–V", "distance_Å": 7.31, "neighbours": 2, "J_meV": -0.02}]}, "ground_state": {"method": "r²SCAN+U+rVV10", "program": "dft", "energy_above_hull_meV_per_atom": 104, "magnetic_order": "ferromagnetic", "kind_of_order_is_decided_in_this_method": false}, "notes_on_the_results": {"notes": ["They are fitted to E = −Σ J e·e over pairs of unit vectors, so a positive J favours parallel spins. There are 3 couplings, out to 7.3 Å, which take in those of longer bonds. The fit misses the energies by 0.01 meV per spin, where those energies span 0.35 meV per spin. One of the orders lies 0.06 meV per spin below the calculated order.", "All of one atom's couplings add up to: V +0.18 meV.", "Cooled in UppASD, the model ends in another collinear order, 0.06 meV per spin below this order. That gain is 41.1% of the cooled state's energy. In that state the V–V pairs at 6.16 Å that are parallel in this order have a mean cosine of −1.00.", "In a classical Monte Carlo (UppASD) the cooled state orders at 0.80 K, against 1.2 K in mean field. Since that state isn't the collinear order that was calculated, neither of its temperatures is given as a value.", "The remaining notes are on the crystal's structure and ground state.", "The crystal's relaxation began in space group P312 with 9 atoms in the primitive cell, and didn't keep that symmetry.", "The magnetic order is undecided, since the lowest states are too close to rank with confidence.", "The gap depends on the order: in r²SCAN+U+rVV10 and on the same k-points, another state, with opposed spins and no net moment, has a gap that is 0.14 eV wider."]}, "run_times": {"this_property": ["r²SCAN+U+rVV10 single point, 12 runs (spin-polarised): from 10 s (18 atoms, 18 k-points) to 31 s (36 atoms, 9 k-points) on 16 vCPUs (Intel Xeon), summing to 3.9 min.", "UppASD, classical Heisenberg Monte Carlo temperature scan with the model's ground state (1 spin and 4 couplings per cell, supercells of some thousands of spins): 32 s on 16 vCPUs (AMD EPYC).", "Together these used 70 vCPU-minutes."]}}